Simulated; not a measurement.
{"formula": "VRuP", "space_group": "Pnma", "property": "relaxed structure and formation energy", "method": {"name": "r²SCAN", "program": "dft", "known_error": "On magnetic metals in our tests, it missed measured formation enthalpies by 0.08 eV per atom and volumes by 2% on average. Its competing phases and elements may have used any of our builds. Put on one zero, their energies agreed within 0.13 meV per atom in nine of ten, but about one magnetic run in fifty ended in another state."}, "notes": ["A learned potential took the relaxation's first steps, and DFT finished it. No distortion of lower symmetry was looked for, except any that an order of spins or orbitals brings, so the crystal may be unstable against one.", "The hull is built from a list of measured and predicted phases of these elements, in the same method. Most of those were relaxed by a learned potential and then loosely by DFT, which in a few left the potential's cell as it was.", "In our tests the cohesive energies of 22 transition metals missed by 0.4 eV per atom on average, and a compound carries its elements' errors in proportion.", "The states at the Fermi level are averaged over about 0.1 eV.", "The formation energy is relative to bcc V, hcp Ru and black P (measured enthalpies usually start from red P or else from white P, which lies higher).", "Our list of phases has no other structure of this formula, so none was compared.", "r²SCAN can give a metal moments that are too large, or that the real one lacks, and can choose the wrong order.", "r²SCAN's large moments on V made several metals' volumes over 5% too large in our tests."], "structure": {"cell": {"a": 6.041, "b": 3.812, "c": 6.903}, "sites": [["V", "4c", 0.0249, 0.25, 0.1741], ["Ru", "4c", 0.1539, 0.25, 0.5588], ["P", "4c", 0.2698, 0.25, 0.8759]], "relaxed_in": "r²SCAN", "before_relaxation": {"source": "a calculated one, made by putting other elements into a structure from the Materials Project or the Crystallography Open Database and relaxing it with the learned potential PET-OMat", "space_group": "Pnma", "cell": {"a": 5.994, "b": 3.773, "c": 6.959}, "sites": [["V", "4c", 0.0222, 0.25, 0.1733], ["Ru", "4c", 0.1476, 0.25, 0.5638], ["P", "4c", 0.2575, 0.25, 0.8802]]}}, "values": {"formation_energy_eV_per_atom": -0.798, "energy_above_hull_meV_per_atom": 0, "cohesive_energy_eV_per_atom": 5.58, "band_gap_eV": 0.0, "states_at_fermi_level_per_eV_per_atom": 0.27, "unenhanced_sommerfeld_coefficient_mJ_per_K2_per_mol_of_atoms": 0.63, "density_g_per_cm3": 7.65, "volume_Å3_per_atom": 13.25, "magnetic_order": "antiferromagnetic", "kind_of_order_is_decided_in_this_method": true, "net_moment_μB_per_formula_unit": 0.0, "dimensions_of_bonding": 3, "is_polar": false, "nearest_neighbours_Å": {"Ru–P": 2.3, "V–P": 2.53}, "neighbours": {"V": "5 P (1 at 2.53, 2 at 2.63 and 2 at 2.67 Å), 6 Ru at 2.76 to 2.86 Å and 4 V (2 at 3.08 and 2 at 3.20 Å) [1 more P at 3.47 Å]", "Ru": "4 P (1 at 2.30, 2 at 2.33 and 1 at 2.36 Å), 6 V at 2.76 to 2.86 Å and 2 Ru at 2.78 Å [RuP₄ tetrahedron, angles 97 to 117°]", "P": "4 Ru (1 at 2.30, 2 at 2.33 and 1 at 2.36 Å) and 5 V (1 at 2.53, 2 at 2.63 and 2 at 2.67 Å)"}, "lowest_mixture_of_other_formulas": [{"formula": "VRu3P2", "space_group": "Pmc2_1", "share_of_atoms": 0.593, "formation_energy_eV_per_atom": -0.66, "structure_is_from": "Alexandria"}, {"formula": "V12P7", "space_group": "P-6", "share_of_atoms": 0.348, "formation_energy_eV_per_atom": -0.916, "structure_is_from": "the Materials Project"}, {"formula": "V2Ru5P", "space_group": "Pbam", "share_of_atoms": 0.059, "formation_energy_eV_per_atom": -0.419, "structure_is_by_analogy": true}], "energy_above_that_mixture_meV_per_atom": -63}, "notes_on_the_results": {"notes": ["Through its 5 P, V shares edges with 6 V and 6 Ru, and corners with 8 V (V–P–V 134 to 140°) and 8 Ru. Through its 4 P, Ru shares edges with 6 V and 2 Ru, and corners with 8 V and 8 Ru (Ru–P–Ru 110 to 125°).", "The relaxed crystal is itself among the listed phases, one built by analogy with a form of TaRuP.", "It has no gap, as the valence and conduction bands overlap, by at least 0.36 eV."]}, "run_times": {"relaxation_and_ground_state": ["The learned potential PET-OMat, first guess at the structure, which DFT may not use (12 atoms): 9 s on 4 vCPUs (AMD EPYC).", "r²SCAN single point, 9 runs (12 atoms): from 11 s (60 k-points, spin-polarised) to 30 s (224 k-points, spin-polarised, light settings) on 4 vCPUs (AMD EPYC), summing to 2.7 min.", "r²SCAN single point, 12 runs (spin-polarised): from 11 s (12 atoms, 224 k-points, light settings) to 25 s (24 atoms, 5×5×5 k-mesh, light settings) on 16 vCPUs (AMD EPYC), summing to 3.2 min.", "r²SCAN relaxation, 3 runs (spin-polarised): from 17 s (12 atoms, 240 k-points, 7 steps) to 47 s (24 atoms, 135 k-points, 6 steps) on 16 vCPUs (AMD EPYC), summing to 85 s.", "r²SCAN single point with band energies, 3 runs (12 atoms, 540 k-points, spin-polarised): from 19 s (bands at 28 k-points) to 30 s (bands at 386 k-points) on 16 vCPUs (AMD EPYC), summing to 70 s.", "Together these used 1.7 vCPU-hours."]}}